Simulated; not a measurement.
{"formula": "K3La2HoTe6", "space_group": "C2/m", "property": "effective masses", "method": {"name": "r²SCAN+rVV10 without spin–orbit coupling or phonons, as the bare bands' conductivity masses, averaged over each edge's carriers at 300 K", "program": "Our DFT code and BoltzTraP2 26.3.1", "known_error": "We have no test with 4f electrons in the core, and in our tests against HSE06 with spin–orbit coupling, r²SCAN's mean masses were 8% off for the electrons of 12 semiconductors and 13% off for the holes of nine, which were mostly too light."}, "notes": ["A carrier's mass is the harmonic mean over directions.", "The distance to the next band is the least at one k-point, among the states within 0.1 eV of the edge.", "Spin–orbit coupling on its heavy atoms can change the masses markedly.", "Real 4f levels, which are left out, can lie within the gap, and then take the place of a band edge.", "Coordinates of k are in the reciprocal axes of the conventional cell.", "The remaining notes are on the crystal's structure and ground state.", "Ho is calculated as trivalent, with its 4f electrons held in the core, so their moment and levels are left out. Its PAW file is pslibrary's, regenerated with an added f projector that was set by agreement with VASP.", "The gap in r²SCAN+rVV10 is typically 20 to 30% too narrow, by our tests.", "With spin–orbit coupling a gap in r²SCAN+rVV10 is usually too narrow, so it needn't be nearer the real one than the gap without.", "The ground state's values with spin–orbit coupling are our DFT code's without it, plus the changes that VASP finds in r²SCAN, since our DFT code can't add it with our PAW files that hold 4f electrons in the core."], "caution": "The crystal's structure or ground state is in some doubt; see the notes after the results.", "values": {"electron_mass_mₑ": 0.57, "electron_masses_by_direction_mₑ": {"at 2° from the normal to the ab plane": 0.7, "across that direction": 0.52}, "electron_density_of_states_mass_mₑ": 1.4, "effective_density_of_conduction_states_at_300_K_per_cm3": 4.3e+19, "conduction_bottom_at": "zone-boundary point k = (0, 1, 0)", "distance_to_the_next_conduction_band_eV": 0.14, "hole_mass_mₑ": 0.71, "hole_masses_by_direction_mₑ": {"along a": 0.52, "along b": 0.52, "normal to the ab plane": 2.4}, "hole_density_of_states_mass_mₑ": 1.2, "effective_density_of_valence_states_at_300_K_per_cm3": 3.4e+19, "valence_top_at": "Γ", "distance_to_the_next_valence_band_eV": 0.0}, "structure": {"cell": {"a": 7.972, "b": 13.81, "c": 8.513, "beta": 108.23}, "sites": [["K", "2a", 0, 0, 0], ["K", "4g", 0, 0.3297, 0], ["La", "4h", 0, 0.1662, 0.5], ["Ho", "2d", 0, 0.5, 0.5], ["Te", "4i", 0.2522, 0, 0.7177], ["Te", "8j", 0.2325, 0.3395, 0.7166]], "relaxed_in": "r²SCAN+rVV10", "starting_structure": "a calculated one from the Alexandria database"}, "ground_state": {"method": "r²SCAN+rVV10", "program": "our DFT code", "energy_above_hull_meV_per_atom": 6, "magnetic_order_without_4f_moments": "none"}, "notes_on_the_results": {"notes": ["Two bands meet at the valence top, to within 5 meV.", "The remaining notes are on the crystal's structure and ground state.", "The ground state's band edges weren't searched for again with spin–orbit coupling, so its gap with that may be too wide."]}, "run_times": {"this_property": ["Our DFT code, r²SCAN+rVV10 single point with band energies, 6 runs (12 atoms, 3×3×3 k-mesh): from 9 s (bands at 39 k-points) to 48 s (bands at 320 k-points) on 16 vCPUs (Intel Xeon), summing to 3.1 min.", "BoltzTraP2, band interpolation and Boltzmann transport (12 atoms, 6 bands, 794 irreducible k-points): 24 s on 4 vCPUs (AMD EPYC).", "Together these used 52 vCPU-minutes."]}}